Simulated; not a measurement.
{"formula": "Al2W3O12", "space_group": "Pbcn", "property": "Bader charges", "method": {"name": "r²SCAN, with Bader's analysis of the density", "program": "our DFT code", "known_error": "In our tests on over 100 crystals, our DFT code's and VASP's mean charges of an element differed by 0.01 e in the median, and by about 0.3 e at most, in perchlorates, where our DFT code's match a calculation with all the electrons."}, "notes": ["A Bader charge is not an oxidation state: in a salt it's usually smaller, and in an alloy it also counts how the atoms share the space.", "Our own script averages the atoms' charges, and gives any maximum of the density on a bond between two like atoms of a non-metal or metalloid to those atoms.", "The values leave out spin–orbit coupling.", "The remaining notes are on the crystal's structure and ground state.", "In a wide-gap oxide of Ti, V, Nb, Ta, Mo or W, the gap in r²SCAN is typically 0 to 15% below the measured edge of absorption, by our tests."], "structure": {"cell": {"a": 12.607, "b": 9.075, "c": 9.158}, "sites": [["Al", "8d", 0.1195, 0.2502, 0.0346], ["W", "4c", 0, 0.5239, 0.25], ["W", "8d", 0.1448, 0.1029, 0.3805], ["O", "8d", 0.0208, 0.1815, 0.4263], ["O", "8d", 0.0642, 0.3652, 0.8818], ["O", "8d", 0.0961, 0.4099, 0.1651], ["O", "8d", 0.1394, 0.0902, 0.9076], ["O", "8d", 0.1703, 0.1369, 0.193], ["O", "8d", 0.2444, 0.1818, 0.4922]], "relaxed_in": "r²SCAN", "starting_structure": "a calculated one from the Materials Project"}, "values": {"mean_charges_e": {"Al": 2.62, "W": 3.03, "O": -1.19}, "mean_basin_volumes_Å3": {"Al": 3.2, "W": 11.9, "O": 17.3}}, "ground_state": {"method": "r²SCAN", "program": "our DFT code", "energy_above_hull_meV_per_atom": 12, "magnetic_order": "none"}, "notes_on_the_results": {"notes": ["The basins leave out 5% of the cell, where the density is under 0.001 electrons per bohr³.", "The remaining notes are on the crystal's structure and ground state.", "The crystal's relaxation began in space group P2_1 with 68 atoms in the primitive cell, and ended within 0.03 Å of the higher symmetry of space group Pbcn."]}, "run_times": {"this_property": ["Our DFT code, r²SCAN single point with Bader charges (68 atoms, 36 k-points): 50 s on 16 vCPUs (AMD EPYC)."]}}